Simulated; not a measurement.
{"formula": "Mn4Co11Ga5", "space_group": "R-3m", "property": "vacancy", "of": {"defect": "Co vacancy", "site": ["Co", "6c", 0, 0, 0.0488], "charge": 0}, "method": {"name": "r²SCAN supercell, relaxed in a fixed cell", "program": "dft", "known_error": "In 25 pure metals the vacancy's energy was 0.3 eV from the measured one on average and up to 1.1 eV off; no alloy or metallic compound was checked, and of magnetic compounds only two oxides, whose O vacancies were 0.3 and 0.9 eV too high."}, "notes": ["It is in an antiferromagnetic supercell of 160 atoms that repeats every 8.1 Å.", "In the compound the chemical potential of Co is at most its element's, and wherever it is lower, the vacancy costs less by as much.", "An element's sites are numbered in the order in which the structure lists them.", "The remaining notes are on the crystal's structure and ground state.", "r²SCAN can give a metal moments that are too large, or that the real one lacks, and can choose the wrong order."], "caution": "The crystal's structure or ground state is in some doubt; see the notes after the results.", "values": {"formation_energy_with_its_atom_put_in_its_element_eV": 0.96, "the_same_with_no_atom_moved_eV": 1.08, "element_as": "ferromagnetic fcc Co (space group Fm-3m, lower in r²SCAN than its usual form)", "change_of_net_moment_muB": 0.6}, "structure": {"cell": {"a": 4.027, "c": 49.417}, "sites": [["Mn", "6c", 0, 0, 0.2011], ["Mn", "6c", 0, 0, 0.3999], ["Co", "3a", 0, 0, 0], ["Co", "6c", 0, 0, 0.0488], ["Co", "6c", 0, 0, 0.1508], ["Co", "6c", 0, 0, 0.25], ["Co", "6c", 0, 0, 0.3488], ["Co", "6c", 0, 0, 0.4502], ["Ga", "3b", 0, 0, 0.5], ["Ga", "6c", 0, 0, 0.0996], ["Ga", "6c", 0, 0, 0.299]], "relaxed_in": "r²SCAN", "starting_structure": "a guess, made by putting other elements into another crystal's structure, and relaxing or resizing it with learned potentials"}, "ground_state": {"method": "r²SCAN", "program": "dft", "energy_above_hull_meV_per_atom": 0, "magnetic_order": "antiferromagnetic", "kind_of_order_is_decided_in_this_method": false}, "notes_on_the_results": {"notes": ["Of the sites that DFT relaxed, the cheapest is Co2.", "Relaxing moves the nearest atoms: 7 Co by 0.02 Å outwards on average; 4 Ga by 0.08 Å inwards on average; 3 Mn by 0.01 Å inwards.", "A learned potential (PET-OMat) gave DFT its first guesses, and found no other low minimum by pushing the atoms around this vacancy. Also relaxed: Co3, 0.09 eV higher (its largest move is Ga's 0.06 Å); Co5, 0.14 eV higher (its largest move is Ga's 0.13 Å); Co4, 0.17 eV higher (its largest move is Ga's 0.11 Å); Co6, 0.23 eV higher; Co1, 1.16 eV higher. Part of that comparison is only on the relaxation's coarser k-points.", "The remaining notes are on the crystal's structure and ground state.", "The magnetic order is undecided, since the lowest states are too close to rank with confidence."]}, "run_times": {"this_property": ["Choice of a supercell: 1 s on 16 vCPUs (AMD EPYC).", "The learned potential PET-OMat, relaxations of a supercell with a vacancy (159 atoms, 6 defect positions): 71 s on 16 vCPUs (AMD EPYC).", "r²SCAN relaxation in a fixed cell, 7 runs (16 k-points, spin-polarised): from 8.2 min (159 atoms, 5 steps) to 15 min (159 atoms, 6 steps) on 16 vCPUs (Intel Xeon), summing to 77 min.", "r²SCAN single point, 11 runs (spin-polarised): from 26 s (40 atoms, 64 k-points) to 42 min (159 atoms, 100 k-points) on 16 vCPUs, summing to 2.0 h.", "Together these used 52 vCPU-hours.", "Its runs, timed or not, include those on the perfect crystal, but not any shared ones behind its element's energy."]}}